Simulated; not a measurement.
{"material": "NbB on AlP(001)", "family": "metallic compounds on III–V and II–VI semiconductors", "design": {"semiconductor": "AlP", "face": "(001)", "contact": "NbB"}, "name": "NbB on AlP(001)", "semiconductor": "AlP", "semiconductor_face": "(001)", "contact": "NbB", "contact_structure": "relaxed from COD 1511254", "contact_space_group": "Cmcm", "spin": "none, so any magnetic order is left out", "terminating_element": null, "segregated_element": null, "method": "Periodic cells of alternating semiconductor and contact, each with two interfaces and its own orientation of the contact, which takes the strain. The learned potential PET-MAD chose each cell's endings and arrangement. Our DFT code then relaxed all but the semiconductor's middle in r²SCAN (PAW, 480 eV). A barrier joins r²SCAN's Fermi level to the bulk's HSE06 band edges through the electrostatic potential in that middle, with spin–orbit coupling in the valence edge. It and the interface energy are means of the cell's two interfaces. The interface energy is against the bulk semiconductor and the strained contact, whose strain energy is the learned potential's, at the chemical potentials given, which are in the middle of any range that is left free, and against the pure element for any added atoms. That with no reservoir has each cell at the potentials that favour it least, of those that the two crystals allow. A relaxation has settled once its forces are under 0.12 eV/Å and the next step promises under 0.03 eV, or once they are under 0.35 eV/Å and two steps have gained under 0.03 eV.", "check_against_measurements": {"summary": "This method failed its comparison with measurements on such contacts. Against 47 published barriers of cleanly laid contacts on III–V crystals, nearly all pure metals and two on an antimony-covered face, it was 0.30 eV off (root mean square), and 0.19 eV too low on average. The difference between two contacts on one crystal was 0.22 eV off, which is worse than the 0.17 eV of predicting none, though the difference between two semiconductors under one metal did beat that. These compounds, the ordered alloys and interface energies are unchecked. So these values are this method's, and aren't known to be a real contact's.", "properties": {}}, "notes": ["every interface is clean and at 0 K; the search lets the outer 3 to 4 Å of each crystal mix, which for a reactive metal can take up most or all of the contact, as that may be only 11 Å thick", "the search is short and can miss the lowest arrangement, and the barriers have no image lowering or band bending", "the k-mesh is shifted to leave out the zone's centre, so states at a band's very edge aren't sampled; a negative barrier means that the Fermi level lies in the band, and its size is rough", "VASP supplied the band edges' small steps from the k-mesh to the true extrema, and the spin–orbit shift"], "caution": "Some of these results are doubtful; see the notes after them.", "electron_barrier_eV": 0.72, "hole_barrier_eV": 1.53, "hse06_band_gap_eV": 2.26, "interface_energy_J_per_m2": 1.69, "interface_energy_with_no_reservoir_J_per_m2": 3.1, "values_are": "means over the cells", "cells_without_a_result": 0, "barrier_standard_error_eV": 0.08, "barrier_standard_error_is": "from the 0.14 eV by which such a contact's cells usually scatter", "chemical_potentials_against_the_elements_eV": {"Al": -0.75, "P": -0.75, "Nb": -0.85, "B": -0.85}, "cells": [{"contact_face": "(110)", "contact_strains_percent": [3.6, -2.4], "area_angstrom2": 89.8, "formula": "Al48B48Nb60P54", "electron_barrier_eV": 0.85, "hole_barrier_eV": 1.4, "interface_energy_J_per_m2": 1.82, "rough_electron_barriers_at_the_semiconductors_upper_and_lower_faces_from_the_field_in_its_middle_eV": [0.92, 0.79], "k_mesh": [4, 2, 1], "largest_force_eV_per_angstrom": 0.114, "relaxation_settled": true, "thickest_mixed_layer_angstrom": 0.0, "contact_atoms": 108, "contact_atoms_over_3.6_angstrom_from_the_semiconductors": 72, "structure_from_the_learned_potential": {"lattice_angstrom": [[7.738, 0.0, 0.0], [0.0, 11.608, 0.0], [-2.62, 0.861, 37.829]], "species": ["Nb", "Nb", "Nb", "Nb", "Nb", "Nb", "B", "B", "B", "B", "B", "B", "B", "B", "B", "B", "B", "B", "Nb", "Nb", "Nb", "Nb", "Nb", "Nb", "Nb", "Nb", "Nb", "Nb", "Nb", "Nb", "P", "P", "P", "P", "P", "P", "P", "Al", "Al", "Al", "Al", "Al", "Al", "P", "P", "P", "P", "P", "P", "Al", "Al", "Al", "Al", "Al", "Al", "P", "P", "P", "P", "P", "P", "Al", "Al", "Al", "Al", "Al", "Al", "P", "P", "P", "P", "P", "P", "Al", "Al", "Al", "Al", "Al", "Al", "P", "P", "P", "P", "P", "P", "Al", "Al", "Al", "Al", "Al", "Al", "P", "P", "P", "P", "P", "P", "Al", "Al", "Al", "Al", "Al", "Al", "P", "P", "P", "P", "P", "P", "Al", "Al", "Al", "Al", "Al", "Al", "P", "P", "P", "P", "P", "P", "Al", "Al", "Al", "Al", "Al", "Al", "P", "P", "P", "P", "P", "Nb", "Nb", "Nb", "Nb", "Nb", "Nb", "Nb", "Nb", "Nb", "Nb", "Nb", "Nb", "B", "B", "B", "B", "B", "B", "B", "B", "B", "B", "B", "B", "Nb", "Nb", "Nb", "Nb", "Nb", "Nb", "Nb", "Nb", "Nb", "Nb", "Nb", "Nb", "B", "B", "B", "B", "B", "B", "B", "B", "B", "B", "B", "B", "Nb", "Nb", "Nb", "Nb", "Nb", "Nb", "Nb", "Nb", "Nb", "Nb", "Nb", "Nb", "B", "B", "B", "B", "B", "B", "B", "B", "B", "B", "B", "B", "Nb", "Nb", "Nb", "Nb", "Nb", "Nb"], "cartesian_positions_angstrom": [[3.251, 10.7, -14.805], [5.83, 8.768, -14.793], [3.261, 4.904, -14.784], [5.851, 2.964, -14.779], [0.679, 1.028, -14.775], [0.665, 6.839, -14.764], [4.539, 0.967, -13.918], [1.958, 2.904, -13.9], [7.072, 4.847, -13.884], [4.499, 6.773, -13.852], [7.105, 10.652, -13.884], [1.924, 8.717, -13.85], [2.704, 1.117, -13.564], [5.281, 10.806, -13.571], [5.276, 4.983, -13.496], [0.103, 8.867, -13.513], [2.684, 6.904, -13.493], [0.126, 3.033, -13.5], [3.993, 2.961, -12.662], [6.497, 6.853, -12.661], [1.362, 10.715, -12.644], [6.517, 1.004, -12.651], [1.336, 4.897, -12.665], [3.932, 8.761, -12.634], [3.902, 11.656, -11.859], [6.428, 9.746, -11.818], [1.423, 2.004, -11.771], [6.539, 3.95, -11.763], [3.95, 5.836, -11.681], [1.278, 7.794, -11.734], [2.703, 3.968, -10.754], [0.046, 5.887, -10.559], [3.356, 7.774, -10.356], [7.254, 2.007, -10.257], [0.555, 9.767, -10.242], [3.651, 1.818, -10.177], [4.351, 9.884, -10.198], [5.626, 5.78, -9.303], [2.014, 5.862, -9.103], [1.62, 1.935, -8.833], [6.262, 9.674, -8.812], [2.298, 9.618, -8.742], [5.563, 1.965, -8.693], [5.913, 7.638, -7.668], [1.8, 3.938, -7.58], [5.675, 4.0, -7.566], [5.844, 11.587, -7.468], [1.97, 0.008, -7.486], [2.01, 7.662, -7.462], [3.89, -0.0, -6.112], [3.765, 3.89, -6.176], [3.984, 7.719, -6.18], [0.04, 0.0, -6.111], [-0.103, 3.898, -6.174], [0.031, 7.71, -6.163], [3.869, 1.935, -4.788], [3.869, 5.804, -4.788], [3.869, 9.673, -4.788], [0.0, 1.935, -4.788], [0.0, 5.804, -4.788], [0.0, 9.673, -4.788], [5.804, 9.673, -3.42], [5.804, 1.935, -3.42], [5.804, 5.804, -3.42], [1.935, 9.673, -3.42], [1.935, 1.935, -3.42], [1.935, 5.804, -3.42], [5.804, 11.608, -2.052], [5.804, 3.869, -2.052], [5.804, 7.738, -2.052], [1.935, 11.608, -2.052], [1.935, 3.869, -2.052], [1.935, 7.738, -2.052], [0.0, 7.738, -0.684], [0.0, 0.0, -0.684], [0.0, 3.869, -0.684], [3.869, 7.738, -0.684], [3.869, 0.0, -0.684], [3.869, 3.869, -0.684], [0.0, 9.673, 0.684], [0.0, 1.935, 0.684], [0.0, 5.804, 0.684], [3.869, 9.673, 0.684], [3.869, 1.935, 0.684], [3.869, 5.804, 0.684], [1.935, 5.804, 2.052], [1.935, 9.673, 2.052], [1.935, 1.935, 2.052], [5.804, 5.804, 2.052], [5.804, 9.673, 2.052], [5.804, 1.935, 2.052], [1.935, 7.738, 3.42], [1.935, 11.608, 3.42], [1.935, 3.869, 3.42], [5.804, 7.738, 3.42], [5.804, 11.608, 3.42], [5.804, 3.869, 3.42], [3.869, 3.869, 4.788], [3.869, 7.738, 4.788], [3.869, 0.0, 4.788], [7.738, 3.869, 4.788], [7.738, 7.738, 4.788], [7.738, 0.0, 4.788], [3.86, 5.791, 6.154], [3.875, 9.686, 6.154], [3.871, 1.934, 6.152], [7.718, 5.778, 6.17], [7.756, 9.698, 6.167], [7.738, 1.935, 6.173], [5.808, 9.717, 7.516], [1.929, 5.758, 7.518], [5.775, 5.717, 7.54], [1.96, 9.757, 7.538], [1.948, 1.929, 7.537], [5.792, 1.942, 7.541], [5.817, 7.719, 8.787], [1.919, 7.758, 8.789], [2.046, 3.832, 8.927], [5.704, 0.032, 8.927], [1.995, 0.057, 9.002], [5.736, 3.814, 9.01], [3.869, 7.744, 10.089], [-0.002, 7.735, 10.158], [0.055, 3.844, 10.167], [7.687, 0.016, 10.185], [3.9, 0.271, 10.592], [3.836, 3.604, 10.616], [3.317, 9.63, 11.446], [4.417, 5.863, 11.455], [0.609, 5.839, 11.454], [7.116, 9.615, 11.471], [7.723, 1.938, 11.765], [6.45, 11.602, 12.938], [1.265, 3.866, 12.943], [1.348, 9.667, 12.968], [6.402, 5.829, 12.968], [3.85, 1.934, 12.967], [3.866, 7.746, 13.005], [3.818, 4.786, 13.745], [3.896, 10.7, 13.763], [6.395, 2.899, 13.801], [1.29, 0.964, 13.807], [6.417, 8.675, 13.821], [1.291, 6.782, 13.832], [7.649, 4.733, 14.678], [7.676, 10.555, 14.679], [5.1, 0.908, 14.683], [2.5, 2.813, 14.688], [5.073, 6.67, 14.722], [2.502, 8.596, 14.727], [5.863, 10.683, 15.037], [5.817, 4.882, 15.047], [0.686, 8.751, 15.048], [0.672, 2.961, 15.048], [3.279, 1.024, 15.06], [3.259, 6.796, 15.068], [7.113, 0.962, 15.928], [1.936, 4.828, 15.943], [7.103, 6.754, 15.946], [1.96, 10.63, 15.943], [4.527, 8.704, 15.955], [4.519, 2.896, 15.965], [1.904, 7.701, 16.869], [1.906, 1.904, 16.86], [7.071, 9.64, 16.855], [4.48, 5.767, 16.873], [7.062, 3.838, 16.858], [4.497, 11.574, 16.854], [0.58, 5.701, 17.777], [0.586, 11.505, 17.769], [5.74, 7.635, 17.78], [3.158, 3.772, 17.777], [5.744, 1.834, 17.773], [3.164, 9.571, 17.779], [1.341, 3.925, 18.141], [1.348, 9.729, 18.137], [6.501, 5.859, 18.144], [3.924, 1.987, 18.142], [6.509, 0.056, 18.132], [3.924, 7.794, 18.144], [0.022, 1.922, 19.045], [0.018, 7.725, 19.055], [5.178, 3.856, 19.052], [2.603, 11.594, 19.043], [5.181, 9.66, 19.051], [2.597, 5.791, 19.055], [2.559, 8.665, 19.949], [2.564, 2.865, 19.946], [7.72, 10.599, 19.943], [5.14, 6.732, 19.955], [7.72, 4.799, 19.95], [5.144, 0.927, 19.941], [1.233, 6.668, 20.86], [1.239, 0.86, 20.843], [6.394, 8.599, 20.862], [3.818, 4.734, 20.855], [6.398, 2.797, 20.853], [3.818, 10.534, 20.849], [2.0, 4.886, 21.223], [2.0, 10.689, 21.208], [7.155, 6.82, 21.227], [4.583, 2.951, 21.22], [7.159, 1.016, 21.211], [4.578, 8.755, 21.222], [0.681, 2.882, 22.119], [0.664, 8.682, 22.149], [5.832, 4.815, 22.146], [3.262, 0.951, 22.12], [5.832, 10.618, 22.141], [3.245, 6.752, 22.147]]}, "structure_relaxed_in_r2scan": {"lattice_angstrom": [[7.738, 0.0, 0.0], [0.0, 11.608, 0.0], [-2.605, 0.846, 37.811]], "species": ["Nb", "Nb", "Nb", "Nb", "Nb", "Nb", "B", "B", "B", "B", "B", "B", "B", "B", "B", "B", "B", "B", "Nb", "Nb", "Nb", "Nb", "Nb", "Nb", "Nb", "Nb", "Nb", "Nb", "Nb", "Nb", "P", "P", "P", "P", "P", "P", "P", "Al", "Al", "Al", "Al", "Al", "Al", "P", "P", "P", "P", "P", "P", "Al", "Al", "Al", "Al", "Al", "Al", "P", "P", "P", "P", "P", "P", "Al", "Al", "Al", "Al", "Al", "Al", "P", "P", "P", "P", "P", "P", "Al", "Al", "Al", "Al", "Al", "Al", "P", "P", "P", "P", "P", "P", "Al", "Al", "Al", "Al", "Al", "Al", "P", "P", "P", "P", "P", "P", "Al", "Al", "Al", "Al", "Al", "Al", "P", "P", "P", "P", "P", "P", "Al", "Al", "Al", "Al", "Al", "Al", "P", "P", "P", "P", "P", "P", "Al", "Al", "Al", "Al", "Al", "Al", "P", "P", "P", "P", "P", "Nb", "Nb", "Nb", "Nb", "Nb", "Nb", "Nb", "Nb", "Nb", "Nb", "Nb", "Nb", "B", "B", "B", "B", "B", "B", "B", "B", "B", "B", "B", "B", "Nb", "Nb", "Nb", "Nb", "Nb", "Nb", "Nb", "Nb", "Nb", "Nb", "Nb", "Nb", "B", "B", "B", "B", "B", "B", "B", "B", "B", "B", "B", "B", "Nb", "Nb", "Nb", "Nb", "Nb", "Nb", "Nb", "Nb", "Nb", "Nb", "Nb", "Nb", "B", "B", "B", "B", "B", "B", "B", "B", "B", "B", "B", "B", "Nb", "Nb", "Nb", "Nb", "Nb", "Nb"], "cartesian_positions_angstrom": [[3.243, 10.703, -14.812], [5.828, 8.766, -14.8], [3.26, 4.904, -14.788], [5.842, 2.967, -14.789], [0.668, 1.034, -14.774], [0.668, 6.836, -14.77], [4.518, 0.968, -13.916], [1.947, 2.897, -13.909], [7.049, 4.856, -13.886], [4.474, 6.78, -13.857], [7.086, 10.652, -13.892], [1.918, 8.716, -13.85], [2.7, 1.125, -13.563], [5.277, 10.808, -13.575], [5.259, 4.99, -13.487], [0.099, 8.855, -13.522], [2.67, 6.901, -13.496], [0.121, 3.036, -13.499], [3.978, 2.978, -12.653], [6.495, 6.871, -12.665], [1.357, 10.712, -12.667], [6.516, 1.053, -12.673], [1.329, 4.909, -12.685], [3.929, 8.78, -12.616], [3.907, 11.654, -11.854], [6.439, 9.762, -11.814], [1.415, 2.034, -11.754], [6.52, 3.955, -11.745], [3.919, 5.834, -11.677], [1.278, 7.8, -11.717], [2.675, 3.976, -10.759], [0.027, 5.88, -10.617], [3.347, 7.768, -10.352], [7.247, 1.944, -10.259], [0.549, 9.833, -10.239], [3.68, 1.818, -10.192], [4.369, 9.891, -10.217], [5.64, 5.755, -9.304], [1.991, 5.874, -9.149], [1.644, 1.96, -8.847], [6.271, 9.674, -8.816], [2.313, 9.631, -8.771], [5.563, 1.952, -8.701], [5.929, 7.63, -7.67], [1.796, 3.959, -7.582], [5.674, 3.988, -7.557], [5.838, 11.576, -7.461], [1.974, 0.02, -7.499], [2.034, 7.668, -7.487], [3.885, 0.0, -6.117], [3.76, 3.888, -6.18], [3.992, 7.719, -6.185], [0.045, 0.001, -6.121], [-0.104, 3.897, -6.176], [0.051, 7.708, -6.173], [3.869, 1.935, -4.788], [3.869, 5.804, -4.788], [3.869, 9.673, -4.788], [0.0, 1.935, -4.788], [0.0, 5.804, -4.788], [0.0, 9.673, -4.788], [5.804, 9.673, -3.42], [5.804, 1.935, -3.42], [5.804, 5.804, -3.42], [1.935, 9.673, -3.42], [1.935, 1.935, -3.42], [1.935, 5.804, -3.42], [5.804, 11.608, -2.052], [5.804, 3.869, -2.052], [5.804, 7.738, -2.052], [1.935, 11.608, -2.052], [1.935, 3.869, -2.052], [1.935, 7.738, -2.052], [0.0, 7.738, -0.684], [0.0, 0.0, -0.684], [0.0, 3.869, -0.684], [3.869, 7.738, -0.684], [3.869, 0.0, -0.684], [3.869, 3.869, -0.684], [0.0, 9.673, 0.684], [0.0, 1.935, 0.684], [0.0, 5.804, 0.684], [3.869, 9.673, 0.684], [3.869, 1.935, 0.684], [3.869, 5.804, 0.684], [1.935, 5.804, 2.052], [1.935, 9.673, 2.052], [1.935, 1.935, 2.052], [5.804, 5.804, 2.052], [5.804, 9.673, 2.052], [5.804, 1.935, 2.052], [1.935, 7.738, 3.42], [1.935, 11.608, 3.42], [1.935, 3.869, 3.42], [5.804, 7.738, 3.42], [5.804, 11.608, 3.42], [5.804, 3.869, 3.42], [3.869, 3.869, 4.788], [3.869, 7.738, 4.788], [3.869, 0.0, 4.788], [7.738, 3.869, 4.788], [7.738, 7.738, 4.788], [7.738, 0.0, 4.788], [3.866, 5.79, 6.153], [3.87, 9.688, 6.15], [3.869, 1.935, 6.157], [7.722, 5.781, 6.17], [7.752, 9.696, 6.164], [7.739, 1.937, 6.172], [5.803, 9.718, 7.512], [1.935, 5.76, 7.52], [5.78, 5.713, 7.548], [1.954, 9.771, 7.54], [1.942, 1.937, 7.546], [5.798, 1.945, 7.545], [5.816, 7.721, 8.787], [1.92, 7.77, 8.779], [2.036, 3.845, 8.933], [5.707, 0.027, 8.914], [1.974, 0.064, 9.016], [5.747, 3.813, 9.025], [3.866, 7.748, 10.087], [0.001, 7.736, 10.147], [0.055, 3.858, 10.201], [7.671, 0.031, 10.208], [3.903, 0.28, 10.563], [3.832, 3.601, 10.61], [3.361, 9.657, 11.448], [4.384, 5.857, 11.467], [0.66, 5.882, 11.445], [7.118, 9.599, 11.479], [7.704, 1.938, 11.81], [6.446, 11.586, 12.93], [1.251, 3.88, 12.943], [1.36, 9.662, 12.955], [6.408, 5.835, 12.936], [3.862, 1.93, 12.957], [3.846, 7.752, 12.992], [3.814, 4.755, 13.748], [3.875, 10.692, 13.795], [6.378, 2.891, 13.832], [1.291, 0.952, 13.831], [6.409, 8.675, 13.836], [1.276, 6.749, 13.862], [7.643, 4.74, 14.68], [7.675, 10.565, 14.684], [5.097, 0.91, 14.683], [2.505, 2.807, 14.683], [5.076, 6.675, 14.716], [2.498, 8.614, 14.741], [5.862, 10.678, 15.037], [5.817, 4.906, 15.035], [0.693, 8.758, 15.046], [0.678, 2.962, 15.045], [3.279, 1.036, 15.07], [3.264, 6.798, 15.063], [7.099, 0.961, 15.937], [1.933, 4.833, 15.945], [7.098, 6.763, 15.954], [1.945, 10.642, 15.965], [4.523, 8.7, 15.962], [4.52, 2.905, 15.972], [1.914, 7.71, 16.88], [1.91, 1.907, 16.854], [7.078, 9.642, 16.852], [4.485, 5.77, 16.867], [7.058, 3.846, 16.85], [4.502, 11.577, 16.842], [0.577, 5.702, 17.768], [0.579, 11.511, 17.764], [5.738, 7.635, 17.773], [3.154, 3.774, 17.769], [5.737, 1.839, 17.766], [3.159, 9.575, 17.772], [1.342, 3.917, 18.131], [1.35, 9.715, 18.14], [6.506, 5.849, 18.14], [3.928, 1.976, 18.136], [6.51, 0.045, 18.128], [3.929, 7.781, 18.14], [0.015, 1.916, 19.035], [0.012, 7.721, 19.039], [5.175, 3.851, 19.044], [2.596, 11.59, 19.034], [5.175, 9.653, 19.04], [2.592, 5.786, 19.041], [2.569, 8.667, 19.948], [2.571, 2.864, 19.933], [7.727, 10.598, 19.934], [5.149, 6.734, 19.947], [7.728, 4.797, 19.942], [5.15, 0.924, 19.934], [1.231, 6.671, 20.842], [1.237, 0.859, 20.835], [6.395, 8.603, 20.849], [3.814, 4.735, 20.842], [6.396, 2.792, 20.845], [3.818, 10.537, 20.836], [2.009, 4.871, 21.213], [2.006, 10.679, 21.205], [7.163, 6.81, 21.221], [4.588, 2.936, 21.211], [7.164, 1.01, 21.203], [4.585, 8.743, 21.215], [0.682, 2.874, 22.107], [0.665, 8.681, 22.136], [5.831, 4.802, 22.127], [3.256, 0.933, 22.093], [5.83, 10.607, 22.125], [3.241, 6.741, 22.122]]}}, {"contact_face": "(110)", "contact_strains_percent": [4.9, -3.5], "area_angstrom2": 89.8, "formula": "Al48B48Nb60P56", "electron_barrier_eV": 0.66, "hole_barrier_eV": 1.6, "interface_energy_J_per_m2": 1.66, "rough_electron_barriers_at_the_semiconductors_upper_and_lower_faces_from_the_field_in_its_middle_eV": [0.58, 0.74], "k_mesh": [6, 2, 1], "largest_force_eV_per_angstrom": 0.106, "relaxation_settled": true, "thickest_mixed_layer_angstrom": 0.0, "contact_atoms": 108, "contact_atoms_over_3.6_angstrom_from_the_semiconductors": 73, "structure_from_the_learned_potential": {"lattice_angstrom": [[3.869, 3.869, 0.0], [-11.608, 11.608, 0.0], [-5.727, 5.678, 37.964]], "species": ["Nb", "Nb", "Nb", "Nb", "Nb", "Nb", "B", "B", "B", "B", "B", "B", "B", "B", "B", "B", "B", "B", "Nb", "Nb", "Nb", "Nb", "Nb", "Nb", "Nb", "Nb", "Nb", "Nb", "Nb", "Nb", "P", "P", "P", "P", "P", "P", "P", "Al", "Al", "Al", "Al", "Al", "Al", "P", "P", "P", "P", "P", "P", "Al", "Al", "Al", "Al", "Al", "Al", "P", "P", "P", "P", "P", "P", "Al", "Al", "Al", "Al", "Al", "Al", "P", "P", "P", "P", "P", "P", "Al", "Al", "Al", "Al", "Al", "Al", "P", "P", "P", "P", "P", "P", "Al", "Al", "Al", "Al", "Al", "Al", "P", "P", "P", "P", "P", "P", "Al", "Al", "Al", "Al", "Al", "Al", "P", "P", "P", "P", "P", "P", "Al", "Al", "Al", "Al", "Al", "Al", "P", "P", "P", "P", "P", "P", "Al", "Al", "Al", "Al", "Al", "Al", "P", "P", "P", "P", "P", "P", "P", "Nb", "Nb", "Nb", "Nb", "Nb", "Nb", "Nb", "Nb", "Nb", "Nb", "Nb", "Nb", "B", "B", "B", "B", "B", "B", "B", "B", "B", "B", "B", "B", "Nb", "Nb", "Nb", "Nb", "Nb", "Nb", "Nb", "Nb", "Nb", "Nb", "Nb", "Nb", "B", "B", "B", "B", "B", "B", "B", "B", "B", "B", "B", "B", "Nb", "Nb", "Nb", "Nb", "Nb", "Nb", "Nb", "Nb", "Nb", "Nb", "Nb", "Nb", "B", "B", "B", "B", "B", "B", "B", "B", "B", "B", "B", "B", "Nb", "Nb", "Nb", "Nb", "Nb", "Nb"], "cartesian_positions_angstrom": [[2.076, 4.985, -14.666], [-1.137, 5.643, -14.659], [-10.182, 12.073, -14.659], [-6.963, 11.418, -14.642], [-3.722, 10.785, -14.612], [-4.355, 6.283, -14.618], [-0.813, 7.859, -13.768], [-6.667, 13.636, -13.76], [1.732, 2.695, -13.76], [-1.474, 3.329, -13.748], [-7.314, 9.114, -13.717], [-4.058, 8.468, -13.694], [0.023, 2.011, -13.413], [-8.374, 12.956, -13.404], [0.681, 6.544, -13.404], [-2.551, 7.18, -13.363], [-5.136, 12.302, -13.357], [-5.768, 7.785, -13.288], [-8.75, 10.626, -12.524], [-2.853, 4.851, -12.524], [0.313, 4.204, -12.516], [-8.051, 15.148, -12.514], [-2.225, 9.352, -12.426], [-5.501, 9.972, -12.426], [-0.932, 6.777, -11.698], [-6.807, 12.521, -11.693], [-1.606, 2.189, -11.662], [1.597, 1.637, -11.658], [-7.476, 8.059, -11.617], [-4.119, 7.378, -11.61], [-4.321, 5.091, -10.473], [-7.297, 10.339, -10.458], [-3.876, 9.655, -10.389], [0.096, 3.206, -10.158], [-0.091, 0.631, -10.129], [-8.036, 13.905, -10.095], [0.295, 5.416, -10.072], [-2.111, 5.862, -9.22], [-9.498, 9.618, -9.215], [-2.045, 9.629, -8.86], [-5.692, 9.737, -8.843], [-1.684, 1.916, -8.702], [1.687, 1.943, -8.696], [-5.804, 7.742, -7.574], [-1.989, 3.988, -7.599], [-2.01, 7.667, -7.568], [-9.622, 11.488, -7.588], [-5.726, 11.693, -7.555], [1.933, 3.867, -7.338], [-3.852, 11.62, -6.141], [-7.7, 11.614, -6.185], [-3.908, 3.863, -6.19], [-3.883, 7.728, -6.145], [0.07, -0.032, -6.129], [-0.074, 3.902, -6.132], [-7.738, 9.673, -4.788], [-7.738, 13.542, -4.788], [-3.869, 5.804, -4.788], [-3.869, 9.673, -4.788], [0.0, 1.935, -4.788], [0.0, 5.804, -4.788], [-1.935, 9.673, -3.42], [-5.804, 9.673, -3.42], [1.935, 5.804, -3.42], [-1.935, 5.804, -3.42], [-5.804, 13.542, -3.42], [-9.673, 13.542, -3.42], [-5.804, 7.738, -2.052], [-5.804, 11.608, -2.052], [-1.935, 3.869, -2.052], [-1.935, 7.738, -2.052], [-9.673, 11.608, -2.052], [1.935, 3.869, -2.052], [-3.869, 3.869, -0.684], [-3.869, 7.738, -0.684], [0.0, 0.0, -0.684], [0.0, 3.869, -0.684], [-7.738, 7.738, -0.684], [-7.738, 11.608, -0.684], [-3.869, 5.804, 0.684], [-3.869, 9.673, 0.684], [0.0, 1.935, 0.684], [0.0, 5.804, 0.684], [-7.738, 9.673, 0.684], [-7.738, 13.542, 0.684], [1.935, 5.804, 2.052], [-1.935, 5.804, 2.052], [-5.804, 13.542, 2.052], [1.935, 1.935, 2.052], [-5.804, 5.804, 2.052], [-5.804, 9.673, 2.052], [-1.935, 3.869, 3.42], [-1.935, 7.738, 3.42], [-9.673, 11.608, 3.42], [1.935, 3.869, 3.42], [-5.804, 7.738, 3.42], [-5.804, 11.608, 3.42], [0.0, 0.0, 4.788], [0.0, 3.869, 4.788], [-7.738, 7.738, 4.788], [-7.738, 11.608, 4.788], [-3.869, 3.869, 4.788], [-3.869, 7.738, 4.788], [-0.003, 1.932, 6.21], [0.059, 5.799, 6.185], [-7.805, 9.686, 6.148], [-7.806, 13.545, 6.176], [-3.8, 5.79, 6.147], [-3.867, 9.675, 6.131], [-1.893, 9.63, 7.432], [-5.838, 9.737, 7.435], [-9.752, 9.697, 7.524], [-1.866, 5.772, 7.534], [1.963, 5.795, 7.626], [-9.703, 13.533, 7.625], [-5.798, 7.75, 8.65], [-1.867, 7.722, 8.873], [-5.881, 11.636, 8.884], [-9.744, 11.553, 9.007], [-1.862, 3.902, 9.014], [1.926, 3.857, 9.05], [-7.687, 7.733, 10.013], [-3.922, 7.849, 10.041], [-7.778, 11.391, 10.322], [-3.827, 3.94, 10.328], [-7.774, 15.374, 10.484], [0.036, 3.898, 10.515], [-3.873, 9.754, 11.346], [-4.377, 6.036, 11.548], [-7.355, 9.383, 11.597], [0.046, 1.857, 12.028], [-8.141, 12.923, 12.09], [0.59, 6.286, 12.112], [-2.414, 6.982, 12.222], [-2.88, 4.686, 13.236], [0.348, 4.076, 13.24], [-2.258, 9.239, 13.234], [-7.988, 15.098, 13.248], [-5.452, 9.905, 13.251], [-8.681, 10.6, 13.268], [-9.936, 13.13, 14.023], [-1.576, 2.14, 14.038], [-7.41, 7.985, 14.057], [-4.185, 7.27, 14.116], [-0.935, 6.601, 14.156], [-6.726, 12.477, 14.166], [1.95, 3.705, 14.946], [-1.278, 4.312, 14.958], [-3.878, 9.479, 14.964], [-4.499, 4.94, 14.972], [-10.315, 10.818, 14.976], [-7.11, 10.156, 14.975], [-5.593, 8.81, 15.329], [-8.784, 9.483, 15.338], [0.237, 3.016, 15.346], [-8.144, 14.009, 15.35], [-2.99, 3.655, 15.36], [-2.372, 8.164, 15.362], [-5.926, 6.506, 16.237], [-2.708, 5.853, 16.252], [-5.265, 11.028, 16.242], [0.535, 5.21, 16.257], [-0.109, 0.723, 16.254], [-8.487, 11.691, 16.25], [-1.408, 3.245, 17.143], [1.817, 2.614, 17.135], [-0.772, 7.758, 17.152], [-7.22, 9.062, 17.136], [-4.003, 8.406, 17.142], [-6.571, 13.586, 17.145], [2.124, 4.804, 18.065], [-10.135, 11.914, 18.063], [-1.104, 5.439, 18.064], [-3.687, 10.609, 18.052], [-4.338, 6.09, 18.054], [-6.91, 11.263, 18.056], [-7.988, 15.124, 18.432], [-8.632, 10.611, 18.429], [0.399, 4.145, 18.435], [-2.188, 9.306, 18.422], [-2.826, 4.783, 18.434], [-5.411, 9.958, 18.423], [-8.322, 12.809, 19.342], [-5.098, 12.16, 19.33], [0.063, 1.838, 19.352], [-2.522, 6.985, 19.337], [0.707, 6.34, 19.346], [-5.746, 7.639, 19.329], [-1.24, 4.367, 20.236], [1.984, 3.732, 20.241], [-4.469, 5.014, 20.221], [-7.046, 10.19, 20.22], [-3.824, 9.535, 20.214], [-10.27, 10.837, 20.23], [-1.573, 2.052, 21.158], [-9.959, 13.032, 21.152], [-0.936, 6.565, 21.136], [-7.383, 7.867, 21.122], [-4.162, 7.216, 21.123], [-6.737, 12.394, 21.129], [-0.078, 0.767, 21.525], [-8.46, 11.738, 21.507], [0.573, 5.261, 21.519], [-5.883, 6.566, 21.488], [-2.657, 5.911, 21.5], [-5.234, 11.087, 21.49], [-8.15, 13.933, 22.436], [-8.788, 9.419, 22.407], [0.232, 2.952, 22.466], [-2.352, 8.113, 22.404], [-2.995, 3.591, 22.426], [-5.572, 8.765, 22.401]]}, "structure_relaxed_in_r2scan": {"lattice_angstrom": [[3.869, 3.869, 0.0], [-11.608, 11.608, 0.0], [-5.709, 5.677, 37.953]], "species": ["Nb", "Nb", "Nb", "Nb", "Nb", "Nb", "B", "B", "B", "B", "B", "B", "B", "B", "B", "B", "B", "B", "Nb", "Nb", "Nb", "Nb", "Nb", "Nb", "Nb", "Nb", "Nb", "Nb", "Nb", "Nb", "P", "P", "P", "P", "P", "P", "P", "Al", "Al", "Al", "Al", "Al", "Al", "P", "P", "P", "P", "P", "P", "Al", "Al", "Al", "Al", "Al", "Al", "P", "P", "P", "P", "P", "P", "Al", "Al", "Al", "Al", "Al", "Al", "P", "P", "P", "P", "P", "P", "Al", "Al", "Al", "Al", "Al", "Al", "P", "P", "P", "P", "P", "P", "Al", "Al", "Al", "Al", "Al", "Al", "P", "P", "P", "P", "P", "P", "Al", "Al", "Al", "Al", "Al", "Al", "P", "P", "P", "P", "P", "P", "Al", "Al", "Al", "Al", "Al", "Al", "P", "P", "P", "P", "P", "P", "Al", "Al", "Al", "Al", "Al", "Al", "P", "P", "P", "P", "P", "P", "P", "Nb", "Nb", "Nb", "Nb", "Nb", "Nb", "Nb", "Nb", "Nb", "Nb", "Nb", "Nb", "B", "B", "B", "B", "B", "B", "B", "B", "B", "B", "B", "B", "Nb", "Nb", "Nb", "Nb", "Nb", "Nb", "Nb", "Nb", "Nb", "Nb", "Nb", "Nb", "B", "B", "B", "B", "B", "B", "B", "B", "B", "B", "B", "B", "Nb", "Nb", "Nb", "Nb", "Nb", "Nb", "Nb", "Nb", "Nb", "Nb", "Nb", "Nb", "B", "B", "B", "B", "B", "B", "B", "B", "B", "B", "B", "B", "Nb", "Nb", "Nb", "Nb", "Nb", "Nb"], "cartesian_positions_angstrom": [[2.074, 4.987, -14.664], [-1.136, 5.646, -14.653], [-10.177, 12.075, -14.657], [-6.956, 11.414, -14.635], [-3.712, 10.774, -14.602], [-4.351, 6.287, -14.597], [-0.836, 7.859, -13.783], [-6.688, 13.633, -13.763], [1.729, 2.688, -13.78], [-1.482, 3.312, -13.763], [-7.334, 9.121, -13.714], [-4.076, 8.465, -13.698], [0.028, 2.008, -13.44], [-8.371, 12.96, -13.414], [0.691, 6.538, -13.407], [-2.542, 7.192, -13.359], [-5.142, 12.3, -13.359], [-5.77, 7.784, -13.234], [-8.771, 10.66, -12.542], [-2.866, 4.861, -12.565], [0.303, 4.203, -12.541], [-8.062, 15.17, -12.545], [-2.248, 9.371, -12.476], [-5.522, 9.999, -12.479], [-0.923, 6.801, -11.684], [-6.812, 12.503, -11.679], [-1.621, 2.182, -11.663], [1.612, 1.661, -11.656], [-7.557, 8.078, -11.574], [-4.059, 7.378, -11.568], [-4.357, 5.114, -10.527], [-7.254, 10.319, -10.506], [-3.889, 9.654, -10.387], [0.084, 3.208, -10.17], [-0.08, 0.634, -10.156], [-8.043, 13.919, -10.122], [0.303, 5.403, -10.086], [-2.061, 5.889, -9.203], [-9.512, 9.571, -9.233], [-2.033, 9.634, -8.871], [-5.707, 9.738, -8.835], [-1.66, 1.922, -8.729], [1.675, 1.934, -8.728], [-5.804, 7.74, -7.557], [-1.999, 3.979, -7.597], [-2.004, 7.685, -7.551], [-9.607, 11.484, -7.603], [-5.731, 11.684, -7.533], [1.937, 3.865, -7.349], [-3.852, 11.617, -6.139], [-7.706, 11.61, -6.186], [-3.904, 3.867, -6.187], [-3.884, 7.73, -6.144], [0.078, -0.036, -6.147], [-0.071, 3.902, -6.145], [-7.738, 9.673, -4.788], [-7.738, 13.542, -4.788], [-3.869, 5.804, -4.788], [-3.869, 9.673, -4.788], [0.0, 1.935, -4.788], [0.0, 5.804, -4.788], [-1.935, 9.673, -3.42], [-5.804, 9.673, -3.42], [1.935, 5.804, -3.42], [-1.935, 5.804, -3.42], [-5.804, 13.542, -3.42], [-9.673, 13.542, -3.42], [-5.804, 7.738, -2.052], [-5.804, 11.608, -2.052], [-1.935, 3.869, -2.052], [-1.935, 7.738, -2.052], [-9.673, 11.608, -2.052], [1.935, 3.869, -2.052], [-3.869, 3.869, -0.684], [-3.869, 7.738, -0.684], [0.0, 0.0, -0.684], [0.0, 3.869, -0.684], [-7.738, 7.738, -0.684], [-7.738, 11.608, -0.684], [-3.869, 5.804, 0.684], [-3.869, 9.673, 0.684], [0.0, 1.935, 0.684], [0.0, 5.804, 0.684], [-7.738, 9.673, 0.684], [-7.738, 13.542, 0.684], [1.935, 5.804, 2.052], [-1.935, 5.804, 2.052], [-5.804, 13.542, 2.052], [1.935, 1.935, 2.052], [-5.804, 5.804, 2.052], [-5.804, 9.673, 2.052], [-1.935, 3.869, 3.42], [-1.935, 7.738, 3.42], [-9.673, 11.608, 3.42], [1.935, 3.869, 3.42], [-5.804, 7.738, 3.42], [-5.804, 11.608, 3.42], [0.0, 0.0, 4.788], [0.0, 3.869, 4.788], [-7.738, 7.738, 4.788], [-7.738, 11.608, 4.788], [-3.869, 3.869, 4.788], [-3.869, 7.738, 4.788], [0.001, 1.93, 6.206], [0.046, 5.795, 6.168], [-7.803, 9.686, 6.147], [-7.792, 13.548, 6.163], [-3.807, 5.79, 6.147], [-3.873, 9.673, 6.131], [-1.902, 9.614, 7.439], [-5.841, 9.737, 7.447], [-9.748, 9.711, 7.528], [-1.871, 5.756, 7.532], [1.945, 5.772, 7.603], [-9.683, 13.534, 7.611], [-5.816, 7.739, 8.65], [-1.861, 7.7, 8.871], [-5.894, 11.648, 8.879], [-9.714, 11.578, 8.996], [-1.879, 3.862, 8.984], [1.929, 3.85, 9.033], [-7.711, 7.724, 10.024], [-3.926, 7.825, 10.021], [-7.76, 11.39, 10.35], [-3.823, 3.932, 10.327], [-7.749, 15.501, 10.434], [0.005, 3.762, 10.448], [-3.893, 9.727, 11.33], [-4.36, 6.006, 11.508], [-7.323, 9.383, 11.587], [0.048, 1.858, 12.056], [-8.155, 12.871, 12.168], [0.58, 6.33, 12.156], [-2.434, 7.027, 12.247], [-2.886, 4.72, 13.248], [0.32, 4.107, 13.201], [-2.259, 9.296, 13.23], [-8.008, 15.082, 13.214], [-5.449, 9.912, 13.244], [-8.677, 10.578, 13.252], [-9.948, 13.116, 14.096], [-1.587, 2.154, 14.087], [-7.373, 7.96, 14.125], [-4.182, 7.277, 14.137], [-0.944, 6.62, 14.196], [-6.701, 12.462, 14.196], [1.932, 3.719, 14.924], [-1.276, 4.318, 14.966], [-3.867, 9.489, 14.988], [-4.496, 4.955, 14.984], [-10.338, 10.83, 14.965], [-7.106, 10.169, 14.996], [-5.575, 8.831, 15.362], [-8.754, 9.482, 15.359], [0.235, 3.038, 15.35], [-8.134, 14.007, 15.361], [-2.992, 3.683, 15.389], [-2.372, 8.195, 15.384], [-5.918, 6.522, 16.244], [-2.699, 5.868, 16.253], [-5.265, 11.036, 16.248], [0.528, 5.223, 16.245], [-0.122, 0.73, 16.242], [-8.5, 11.694, 16.244], [-1.398, 3.255, 17.174], [1.824, 2.622, 17.158], [-0.762, 7.773, 17.184], [-7.196, 9.073, 17.166], [-3.985, 8.416, 17.176], [-6.555, 13.598, 17.173], [2.108, 4.815, 18.062], [-10.15, 11.926, 18.059], [-1.118, 5.452, 18.065], [-3.696, 10.622, 18.051], [-4.352, 6.105, 18.056], [-6.918, 11.278, 18.05], [-7.969, 15.12, 18.44], [-8.607, 10.611, 18.435], [0.417, 4.144, 18.447], [-2.164, 9.305, 18.443], [-2.802, 4.782, 18.453], [-5.384, 9.96, 18.438], [-8.325, 12.816, 19.32], [-5.1, 12.167, 19.313], [0.056, 1.841, 19.332], [-2.526, 6.992, 19.317], [0.699, 6.345, 19.328], [-5.746, 7.645, 19.313], [-1.221, 4.37, 20.253], [2.001, 3.736, 20.252], [-4.45, 5.02, 20.238], [-7.027, 10.196, 20.233], [-3.806, 9.54, 20.228], [-10.249, 10.84, 20.248], [-1.584, 2.064, 21.146], [-9.962, 13.036, 21.142], [-0.949, 6.581, 21.124], [-7.391, 7.88, 21.109], [-4.174, 7.232, 21.108], [-6.741, 12.402, 21.116], [-0.047, 0.758, 21.529], [-8.433, 11.736, 21.506], [0.601, 5.254, 21.521], [-5.859, 6.565, 21.493], [-2.63, 5.907, 21.503], [-5.209, 11.087, 21.493], [-8.146, 13.938, 22.411], [-8.786, 9.422, 22.377], [0.228, 2.95, 22.438], [-2.357, 8.116, 22.372], [-3.002, 3.591, 22.397], [-5.572, 8.768, 22.368]]}}, {"contact_face": "(110)", "contact_strains_percent": [4.7, -3.4], "area_angstrom2": 74.9, "formula": "Al40B40Nb50P47", "electron_barrier_eV": 0.66, "hole_barrier_eV": 1.6, "interface_energy_J_per_m2": 1.6, "rough_electron_barriers_at_the_semiconductors_upper_and_lower_faces_from_the_field_in_its_middle_eV": [0.57, 0.75], "k_mesh": [6, 2, 1], "largest_force_eV_per_angstrom": 0.022, "relaxation_settled": true, "thickest_mixed_layer_angstrom": 0.0, "contact_atoms": 90, "contact_atoms_over_3.6_angstrom_from_the_semiconductors": 61, "structure_from_the_learned_potential": {"lattice_angstrom": [[3.869, 3.869, 0.0], [-11.608, 7.738, 0.0], [-6.546, 1.225, 38.045]], "species": ["Nb", "Nb", "Nb", "Nb", "Nb", "B", "B", "B", "B", "B", "B", "B", "B", "B", "B", "Nb", "Nb", "Nb", "Nb", "Nb", "Nb", "Nb", "Nb", "Nb", "Nb", "P", "P", "P", "P", "P", "P", "Al", "Al", "Al", "Al", "Al", "P", "P", "P", "P", "P", "Al", "Al", "Al", "Al", "Al", "P", "P", "P", "P", "P", "Al", "Al", "Al", "Al", "Al", "P", "P", "P", "P", "P", "Al", "Al", "Al", "Al", "Al", "P", "P", "P", "P", "P", "Al", "Al", "Al", "Al", "Al", "P", "P", "P", "P", "P", "Al", "Al", "Al", "Al", "Al", "P", "P", "P", "P", "P", "Al", "Al", "Al", "Al", "Al", "P", "P", "P", "P", "P", "Al", "Al", "Al", "Al", "Al", "P", "P", "P", "P", "P", "P", "Nb", "Nb", "Nb", "Nb", "Nb", "Nb", "Nb", "Nb", "Nb", "Nb", "B", "B", "B", "B", "B", "B", "B", "B", "B", "B", "Nb", "Nb", "Nb", "Nb", "Nb", "Nb", "Nb", "Nb", "Nb", "Nb", "B", "B", "B", "B", "B", "B", "B", "B", "B", "B", "Nb", "Nb", "Nb", "Nb", "Nb", "Nb", "Nb", "Nb", "Nb", "Nb", "B", "B", "B", "B", "B", "B", "B", "B", "B", "B", "Nb", "Nb", "Nb", "Nb", "Nb"], "cartesian_positions_angstrom": [[-4.862, 9.673, -14.674], [-5.643, 5.018, -14.677], [-2.546, 4.243, -14.67], [0.547, 3.463, -14.657], [-7.955, 10.43, -14.647], [-8.335, 8.057, -13.783], [-2.156, 6.517, -13.784], [0.935, 5.708, -13.774], [-5.25, 7.27, -13.763], [0.167, 1.056, -13.741], [-3.847, 5.913, -13.434], [-6.946, 6.708, -13.423], [-0.749, 5.123, -13.421], [-10.048, 7.469, -13.386], [2.361, 4.34, -13.379], [-1.167, 2.692, -12.554], [-6.534, 8.914, -12.551], [-4.217, 3.475, -12.541], [-3.489, 8.129, -12.54], [-9.654, 9.664, -12.467], [-8.491, 6.996, -11.701], [0.753, 4.588, -11.7], [-5.435, 6.102, -11.674], [-2.314, 5.478, -11.668], [-11.604, 7.734, -11.62], [-7.974, 9.243, -10.449], [0.232, 2.34, -10.435], [-3.759, 7.105, -10.182], [-3.975, 4.478, -10.155], [-0.318, 6.115, -10.109], [-7.42, 5.478, -10.094], [-5.885, 9.736, -9.165], [-1.857, 1.878, -9.148], [1.938, 1.946, -8.846], [-2.21, 5.819, -8.708], [-5.527, 5.781, -8.713], [-9.72, 7.694, -7.591], [1.987, 3.922, -7.578], [-5.824, 7.848, -7.586], [-1.916, 3.763, -7.572], [-1.937, 7.737, -7.344], [-11.602, 7.739, -6.147], [-3.928, 7.768, -6.122], [-7.756, 7.736, -6.19], [0.019, 3.871, -6.184], [-3.817, 3.841, -6.118], [0.0, 1.935, -4.788], [-7.738, 5.804, -4.788], [-7.738, 9.673, -4.788], [0.0, 5.804, -4.788], [-3.869, 5.804, -4.788], [-5.804, 9.673, -3.42], [-1.935, 5.804, -3.42], [-5.804, 5.804, -3.42], [-9.673, 9.673, -3.42], [-1.935, 1.935, -3.42], [-9.673, 7.738, -2.052], [-5.804, 3.869, -2.052], [-5.804, 7.738, -2.052], [1.935, 3.869, -2.052], [-1.935, 3.869, -2.052], [-3.869, 7.738, -0.684], [0.0, 3.869, -0.684], [-3.869, 3.869, -0.684], [-7.738, 7.738, -0.684], [0.0, 0.0, -0.684], [-7.738, 5.804, 0.684], [0.0, 5.804, 0.684], [-3.869, 5.804, 0.684], [-7.738, 9.673, 0.684], [0.0, 1.935, 0.684], [-1.935, 5.804, 2.052], [-9.673, 9.673, 2.052], [-1.935, 1.935, 2.052], [-5.804, 5.804, 2.052], [-5.804, 9.673, 2.052], [-5.804, 3.869, 3.42], [1.935, 3.869, 3.42], [-1.935, 3.869, 3.42], [-5.804, 7.738, 3.42], [-9.673, 7.738, 3.42], [0.0, 3.869, 4.788], [-7.738, 7.738, 4.788], [0.0, 0.0, 4.788], [-3.869, 3.869, 4.788], [-3.869, 7.738, 4.788], [-0.053, 5.82, 6.155], [-7.685, 9.657, 6.16], [-0.0, 1.934, 6.138], [-3.908, 5.811, 6.192], [-7.7, 5.796, 6.185], [-1.964, 1.992, 7.452], [-9.647, 9.611, 7.458], [-1.979, 5.854, 7.547], [-5.748, 9.624, 7.553], [-5.809, 5.81, 7.632], [1.936, 3.869, 8.674], [-1.981, 3.909, 8.89], [-9.616, 7.696, 8.901], [-1.988, 7.726, 9.04], [-5.771, 7.755, 9.048], [3.81, 3.866, 10.062], [0.067, 3.815, 10.079], [-3.883, 3.893, 10.352], [-7.746, 7.869, 10.376], [-3.878, 7.759, 10.544], [0.055, 1.886, 11.347], [0.61, 5.66, 11.578], [-8.16, 9.934, 11.652], [-4.245, 5.544, 12.12], [-7.614, 6.206, 12.122], [-1.333, 4.732, 12.25], [-4.662, 3.217, 13.257], [-1.503, 2.433, 13.256], [-3.924, 7.814, 13.265], [-7.0, 8.531, 13.299], [1.554, 1.648, 13.302], [-5.867, 5.865, 14.08], [3.486, 3.547, 14.133], [0.39, 4.36, 14.166], [-2.77, 5.136, 14.195], [-8.968, 6.637, 14.218], [-2.384, 7.352, 15.002], [-0.023, 1.907, 15.011], [-3.143, 2.726, 15.008], [-5.466, 8.077, 15.023], [-8.536, 8.834, 15.03], [-1.697, 1.335, 15.368], [-10.247, 8.29, 15.39], [-0.949, 6.001, 15.386], [-4.084, 6.764, 15.397], [-7.171, 7.502, 15.415], [1.772, 2.796, 16.248], [-1.328, 3.583, 16.279], [-7.549, 5.119, 16.293], [-4.453, 4.352, 16.295], [-6.774, 9.752, 16.301], [0.565, 5.486, 17.182], [-0.214, 0.836, 17.198], [-2.541, 6.257, 17.192], [-5.641, 7.012, 17.203], [-8.736, 7.788, 17.211], [0.177, 3.071, 18.102], [-8.344, 10.03, 18.113], [-2.923, 3.845, 18.108], [-6.025, 4.613, 18.118], [-5.249, 9.247, 18.118], [1.566, 1.73, 18.47], [-6.948, 8.682, 18.484], [-1.524, 2.505, 18.468], [-4.622, 3.271, 18.474], [-3.853, 7.909, 18.48], [-10.427, 7.055, 19.382], [-7.331, 6.277, 19.386], [1.959, 3.968, 19.373], [-1.136, 4.74, 19.376], [-4.233, 5.506, 19.384], [-3.105, 2.764, 20.279], [-0.011, 1.994, 20.276], [-2.332, 7.4, 20.287], [-5.429, 8.172, 20.287], [-8.526, 8.951, 20.28], [0.378, 4.233, 21.182], [-8.137, 11.191, 21.182], [-2.714, 4.994, 21.194], [-5.811, 5.764, 21.193], [-8.909, 6.543, 21.186], [1.773, 2.889, 21.542], [-6.739, 9.846, 21.547], [-1.322, 3.664, 21.551], [-4.414, 4.424, 21.555], [-7.509, 5.196, 21.554], [-10.22, 8.215, 22.455], [-7.12, 7.435, 22.459], [-1.702, 1.255, 22.458], [-0.933, 5.894, 22.476], [-4.022, 6.653, 22.473]]}, "structure_relaxed_in_r2scan": {"lattice_angstrom": [[3.869, 3.869, 0.0], [-11.608, 7.738, 0.0], [-6.538, 1.19, 38.047]], "species": ["Nb", "Nb", "Nb", "Nb", "Nb", "B", "B", "B", "B", "B", "B", "B", "B", "B", "B", "Nb", "Nb", "Nb", "Nb", "Nb", "Nb", "Nb", "Nb", "Nb", "Nb", "P", "P", "P", "P", "P", "P", "Al", "Al", "Al", "Al", "Al", "P", "P", "P", "P", "P", "Al", "Al", "Al", "Al", "Al", "P", "P", "P", "P", "P", "Al", "Al", "Al", "Al", "Al", "P", "P", "P", "P", "P", "Al", "Al", "Al", "Al", "Al", "P", "P", "P", "P", "P", "Al", "Al", "Al", "Al", "Al", "P", "P", "P", "P", "P", "Al", "Al", "Al", "Al", "Al", "P", "P", "P", "P", "P", "Al", "Al", "Al", "Al", "Al", "P", "P", "P", "P", "P", "Al", "Al", "Al", "Al", "Al", "P", "P", "P", "P", "P", "P", "Nb", "Nb", "Nb", "Nb", "Nb", "Nb", "Nb", "Nb", "Nb", "Nb", "B", "B", "B", "B", "B", "B", "B", "B", "B", "B", "Nb", "Nb", "Nb", "Nb", "Nb", "Nb", "Nb", "Nb", "Nb", "Nb", "B", "B", "B", "B", "B", "B", "B", "B", "B", "B", "Nb", "Nb", "Nb", "Nb", "Nb", "Nb", "Nb", "Nb", "Nb", "Nb", "B", "B", "B", "B", "B", "B", "B", "B", "B", "B", "Nb", "Nb", "Nb", "Nb", "Nb"], "cartesian_positions_angstrom": [[-4.869, 9.696, -14.688], [-5.65, 5.033, -14.693], [-2.541, 4.26, -14.688], [0.559, 3.476, -14.678], [-7.951, 10.458, -14.66], [-8.347, 8.068, -13.795], [-2.159, 6.516, -13.788], [0.93, 5.715, -13.773], [-5.256, 7.257, -13.77], [0.155, 1.085, -13.752], [-3.851, 5.919, -13.458], [-6.949, 6.719, -13.427], [-0.746, 5.128, -13.43], [-10.045, 7.483, -13.38], [2.358, 4.366, -13.385], [-1.175, 2.741, -12.542], [-6.532, 8.936, -12.564], [-4.222, 3.494, -12.532], [-3.497, 8.14, -12.53], [-9.654, 9.692, -12.493], [-8.48, 7.019, -11.698], [0.746, 4.577, -11.697], [-5.454, 6.103, -11.68], [-2.308, 5.497, -11.674], [-11.615, 7.763, -11.612], [-7.968, 9.278, -10.471], [0.239, 2.314, -10.459], [-3.768, 7.109, -10.191], [-3.98, 4.487, -10.177], [-0.33, 6.133, -10.139], [-7.429, 5.469, -10.105], [-5.861, 9.724, -9.149], [-1.883, 1.885, -9.158], [1.946, 1.949, -8.864], [-2.219, 5.812, -8.745], [-5.526, 5.789, -8.741], [-9.71, 7.702, -7.585], [1.976, 3.921, -7.575], [-5.834, 7.829, -7.578], [-1.906, 3.776, -7.579], [-1.935, 7.734, -7.36], [-11.605, 7.74, -6.159], [-3.923, 7.768, -6.133], [-7.76, 7.735, -6.188], [0.021, 3.872, -6.187], [-3.815, 3.839, -6.133], [0.0, 1.935, -4.788], [-7.738, 5.804, -4.788], [-7.738, 9.673, -4.788], [0.0, 5.804, -4.788], [-3.869, 5.804, -4.788], [-5.804, 9.673, -3.42], [-1.935, 5.804, -3.42], [-5.804, 5.804, -3.42], [-9.673, 9.673, -3.42], [-1.935, 1.935, -3.42], [-9.673, 7.738, -2.052], [-5.804, 3.869, -2.052], [-5.804, 7.738, -2.052], [1.935, 3.869, -2.052], [-1.935, 3.869, -2.052], [-3.869, 7.738, -0.684], [0.0, 3.869, -0.684], [-3.869, 3.869, -0.684], [-7.738, 7.738, -0.684], [0.0, 0.0, -0.684], [-7.738, 5.804, 0.684], [0.0, 5.804, 0.684], [-3.869, 5.804, 0.684], [-7.738, 9.673, 0.684], [0.0, 1.935, 0.684], [-1.935, 5.804, 2.052], [-9.673, 9.673, 2.052], [-1.935, 1.935, 2.052], [-5.804, 5.804, 2.052], [-5.804, 9.673, 2.052], [-5.804, 3.869, 3.42], [1.935, 3.869, 3.42], [-1.935, 3.869, 3.42], [-5.804, 7.738, 3.42], [-9.673, 7.738, 3.42], [0.0, 3.869, 4.788], [-7.738, 7.738, 4.788], [0.0, 0.0, 4.788], [-3.869, 3.869, 4.788], [-3.869, 7.738, 4.788], [-0.048, 5.82, 6.149], [-7.689, 9.657, 6.155], [0.004, 1.936, 6.134], [-3.911, 5.814, 6.185], [-7.705, 5.796, 6.181], [-1.957, 1.995, 7.456], [-9.648, 9.619, 7.467], [-1.979, 5.856, 7.539], [-5.756, 9.623, 7.552], [-5.813, 5.81, 7.629], [1.938, 3.876, 8.686], [-1.991, 3.918, 8.876], [-9.616, 7.696, 8.89], [-1.977, 7.726, 9.03], [-5.78, 7.753, 9.044], [3.824, 3.872, 10.068], [0.049, 3.856, 10.074], [-3.878, 3.907, 10.358], [-7.761, 7.844, 10.374], [-3.874, 7.749, 10.502], [0.029, 1.917, 11.328], [0.615, 5.674, 11.564], [-8.146, 9.904, 11.616], [-4.251, 5.559, 12.103], [-7.64, 6.19, 12.125], [-1.335, 4.728, 12.251], [-4.655, 3.216, 13.272], [-1.513, 2.414, 13.264], [-3.89, 7.806, 13.255], [-7.009, 8.537, 13.296], [1.553, 1.657, 13.27], [-5.856, 5.861, 14.09], [3.454, 3.525, 14.164], [0.389, 4.351, 14.166], [-2.775, 5.132, 14.201], [-8.971, 6.636, 14.232], [-2.385, 7.349, 15.014], [-0.02, 1.899, 15.024], [-3.146, 2.726, 15.021], [-5.461, 8.076, 15.009], [-8.539, 8.838, 15.042], [-1.694, 1.337, 15.395], [-10.25, 8.308, 15.395], [-0.947, 5.998, 15.398], [-4.072, 6.757, 15.405], [-7.16, 7.508, 15.415], [1.763, 2.804, 16.295], [-1.336, 3.569, 16.292], [-7.552, 5.117, 16.294], [-4.461, 4.345, 16.312], [-6.769, 9.749, 16.305], [0.569, 5.485, 17.183], [-0.207, 0.841, 17.202], [-2.541, 6.254, 17.202], [-5.643, 7.018, 17.21], [-8.734, 7.798, 17.216], [0.172, 3.068, 18.109], [-8.346, 10.026, 18.118], [-2.929, 3.843, 18.111], [-6.031, 4.612, 18.119], [-5.252, 9.241, 18.12], [1.576, 1.719, 18.479], [-6.937, 8.668, 18.486], [-1.516, 2.492, 18.476], [-4.614, 3.26, 18.481], [-3.846, 7.9, 18.48], [-10.427, 7.042, 19.388], [-7.331, 6.266, 19.394], [1.957, 3.955, 19.384], [-1.139, 4.725, 19.382], [-4.235, 5.496, 19.389], [-3.098, 2.757, 20.281], [-0.005, 1.986, 20.277], [-2.327, 7.395, 20.284], [-5.421, 8.17, 20.286], [-8.517, 8.946, 20.277], [0.376, 4.226, 21.183], [-8.14, 11.182, 21.185], [-2.718, 4.988, 21.194], [-5.813, 5.76, 21.197], [-8.912, 6.539, 21.189], [1.784, 2.872, 21.545], [-6.73, 9.832, 21.55], [-1.312, 3.647, 21.552], [-4.402, 4.408, 21.56], [-7.498, 5.18, 21.557], [-10.218, 8.192, 22.46], [-7.119, 7.414, 22.469], [-1.699, 1.229, 22.459], [-0.928, 5.871, 22.479], [-4.02, 6.635, 22.478]]}}], "notes_on_the_results": {"notes": ["in cells 1, 2 and 3 the two interfaces together are rich in the semiconductor's anions, as the search could choose among a face's endings and add atoms; a real contact with fewer to draw on could have another barrier", "the search could add or remove atoms at the chemical potentials given, as if from a reservoir, and the interface energy includes what that gained; had the two crystals been their only source, with pure elements left over, the same cells would give 3.10 J/m², or less if those elements reacted in turn"]}, "run_times": ["structure search with the learned potential PET-MAD, 7 runs (177 to 252 atoms): 883 to 1,318 s each on 16 vCPUs (AMD EPYC).", "r²SCAN relaxation in our DFT code, 3 runs (177 to 212 atoms): 224 to 457 s each on 16 vCPUs (AMD EPYC, Intel Xeon).", "r²SCAN single point in our DFT code (210 atoms): 513 s on 16 vCPUs (AMD EPYC).", "r²SCAN single point in our DFT code, 2 runs (177 to 212 atoms): 154 to 244 s each on 16 vCPUs (AMD EPYC, Intel Xeon)."]}